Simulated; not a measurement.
{"formula": "AcHI2", "space_group": "R3m", "property": "Bader charges", "method": {"name": "r²SCAN+rVV10, with Bader's analysis of the density", "program": "our DFT code", "known_error": "In our tests on over 100 crystals, our DFT code's and VASP's mean charges of an element differed by 0.01 e in the median, and by about 0.3 e at most, in perchlorates, where our DFT code's match a calculation with all the electrons."}, "notes": ["A Bader charge is not an oxidation state: in a salt it's usually smaller, and in an alloy it also counts how the atoms share the space.", "Our own script averages the atoms' charges, and gives any maximum of the density on a bond between two like atoms of a non-metal or metalloid to those atoms.", "The values leave out spin–orbit coupling.", "The remaining notes are on the crystal's structure and ground state.", "The gap of a halide in r²SCAN+rVV10 is typically 25 to 35% too narrow, by our tests.", "With spin–orbit coupling a gap in r²SCAN+rVV10 is usually too narrow, so it needn't be nearer the real one than the gap without."], "values": {"mean_charges_e": {"Ac": 1.99, "H": -0.67, "I": -0.66}, "mean_basin_volumes_Å3": {"Ac": 24.5, "H": 10.2, "I": 47.6}}, "structure": {"cell": {"a": 4.374, "c": 23.629}, "sites": [["Ac", "3a", 0, 0, 0], ["H", "3a", 0, 0, 0.3333], ["I", "3a", 0, 0, 0.5719], ["I", "3a", 0, 0, 0.7614]], "relaxed_in": "r²SCAN+rVV10", "starting_structure": "a calculated one from the Alexandria database"}, "ground_state": {"method": "r²SCAN+rVV10", "program": "our DFT code", "energy_above_hull_meV_per_atom": 0, "magnetic_order": "none"}, "run_times": {"this_property": ["Our DFT code, r²SCAN+rVV10 single point with Bader charges (4 atoms, 338 k-points): 30 s on 4 vCPUs (Intel Xeon)."]}}